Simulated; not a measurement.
{"formula": "Nb3Ni", "space_group": "Cmmm", "property": "electric field gradients and quadrupole couplings", "method": {"name": "r²SCAN", "program": "our DFT code", "known_error": "In our tests on 74 crystals, 83 quadrupole couplings of various elements lay typically 10% from the measured ones, and within 25% four times in five, though small ones can be far off."}, "notes": ["The gradients are for atoms at rest. Vzz is the tensor's principal value of largest size. A coupling is the size of eQVzz/h, for the isotope's tabulated quadrupole moment Q (Stone, IAEA, INDC(NDS)-0833, 2021). A site's number counts its element's sites in the structure's order.", "The gradient at Ni is less sure than the known error says. In our repeats of gradients over 0.3 × 10²¹ V/m² that passed our other checks, our DFT code's and VASP's sizes differed by over a quarter at 17 of 48 sites of Ni and 12 of 44 of Ir, against 4% of all others."], "caution": "Some of these results are doubtful; see the notes after them.", "structure": {"cell": {"a": 3.468, "b": 4.274, "c": 8.668}, "sites": [["Nb", "2a", 0, 0, 0], ["Nb", "4l", 0, 0.5, 0.278], ["Ni", "2d", 0, 0, 0.5]], "relaxed_in": "r²SCAN", "starting_structure": "a guess, made by putting other elements into another crystal's structure, and relaxing or resizing it with learned potentials"}, "values": {"sites": {"Nb1": {"Vzz_1e21_V_per_m2": -7.46, "asymmetry": 0.27, "Vzz_axis": "along c", "isotope": "93Nb", "quadrupole_coupling_size_MHz": 57.7, "highest_NQR_line_MHz": 9.57}, "Nb2": {"Vzz_1e21_V_per_m2": 4.17, "asymmetry": 0.64, "Vzz_axis": "along b", "isotope": "93Nb", "quadrupole_coupling_size_MHz": 32.2, "highest_NQR_line_MHz": 5.19}, "Ni": {"Vzz_1e21_V_per_m2": -1.83, "asymmetry": 0.86, "isotope": "61Ni", "quadrupole_coupling_size_MHz": 7.16, "highest_NQR_line_MHz": 4.0}}}, "ground_state": {"method": "r²SCAN", "program": "our DFT code", "energy_above_hull_meV_per_atom": 66, "magnetic_order": "none"}, "notes_on_the_results": {"notes": ["By Löwdin's projections, Nb1's d orbitals hold 4.35 electrons, and dxy + dx²−y² − (dxz + dyz)/2 − dz² is +0.12, with z along the axis of Vzz; Nb2's d orbitals hold 4.42 electrons, and dxy + dx²−y² − (dxz + dyz)/2 − dz² is −0.13, with z along the axis of Vzz. These counts move charge from anions to cations, so they compare only between sites with like neighbours, and to about 0.03 electron. A positive imbalance makes Vzz more positive, but uneven p orbitals, which aren't counted, often outweigh it.", "At Ni, a coarser mesh of k-points may change the gradient by up to a quarter, or by 0.04 × 10²¹ V/m² where it is small.", "Where the asymmetry is near 1, Vzz's sign and axis say little.", "The remaining notes are on the crystal's structure and ground state.", "Another structure of this formula, one built by analogy with a form of Nb₃Pt, in space group Pm-3n, lies 6 meV per atom below the crystal."]}, "run_times": {"this_property": ["Our DFT code, r²SCAN single point with electric field gradients, 2 runs (4 atoms): 17 s (6,250 k-points) and 27 s (16,000 k-points) on 16 vCPUs (AMD EPYC).", "Our DFT code, r²SCAN single point (4 atoms, 3,200 k-points): 69 s on 4 vCPUs (Intel Xeon).", "Together these used 16 vCPU-minutes."]}}